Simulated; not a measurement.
{"formula": "CaMn3O6", "space_group": "Cmc2_1", "property": "magnetic moments under pressure", "method": {"name": "r²SCAN+U (U = 1.7 eV on Mn), from cells of slightly less and more volume with the shape and atoms relaxed, at 0 K", "program": "dft", "known_error": "In our tests of r²SCAN on three strongly magnetic metals, the net moment's fall with pressure was within 12% of the measured one in two of them, but three times too small in YFe₂, and in 29 crystals whose d ln m/d ln V was 1 or more, another meta-GGA found no magnetic order in half, and typically differed by a factor of two in the rest."}, "notes": ["The remaining notes are on the crystal's structure and ground state.", "r²SCAN+U can choose the wrong magnetic order, or give one to a crystal that really has none."], "caution": "Some of these results are doubtful; see the notes after them.", "structure": {"cell": {"a": 7.259, "b": 12.858, "c": 4.919}, "sites": [["Ca", "4a", 0, 0.2136, 0], ["Mn", "4a", 0, 0.3991, 0.4465], ["Mn", "8b", 0.181, 0.0632, 0.5447], ["O", "4a", 0, 0.0371, 0.8606], ["O", "4a", 0, 0.1609, 0.4518], ["O", "8b", 0.1812, 0.4513, 0.7033], ["O", "8b", 0.1858, 0.3352, 0.2321]], "relaxed_in": "r²SCAN+U (U = 1.7 eV on Mn)", "starting_structure": "a calculated one from the Alexandria database"}, "values": {"hydrostatic_bulk_modulus_GPa": 97.1}, "ground_state": {"method": "r²SCAN+U", "program": "dft", "energy_above_hull_meV_per_atom": 112, "magnetic_order": "ferromagnetic", "kind_of_order_is_decided_in_this_method": false}, "notes_on_the_results": {"notes": ["With 2% less and more volume (steps of 0.02 in ln V), and the shape and atoms relaxed, in the same magnetic order, the pressure changes by +2.00 and −1.88 GPa, which is a bulk modulus of 97.1 GPa. Each 1% of volume changes a by 0.20%, b by 0.74% and c by 0.06%.", "The integral of the spin density's size, which is 1.18 μB per atom, changes by −0.30% when squeezed and by +0.32% when stretched, so d ln m/d ln V is 0.16. The net moment doesn't change.", "A small strain leads to a lower energy, so the structure may be unstable, and these results are for it with its symmetry kept.", "The remaining notes are on the crystal's structure and ground state.", "Another structure of this formula, a measured one (COD 4001598) in space group P2_1/c, lies 102 meV per atom below the crystal.", "The magnetic order is undecided, since the lowest states are too close to rank with confidence.", "The crystal comes out as a metal with its U, which suits insulators: a U favours moments, and an order of charges or orbitals that would open a gap can be missed."]}, "run_times": {"this_property": ["r²SCAN+U relaxation in a fixed cell, 8 runs (20 atoms, 420 k-points, spin-polarised): from 67 s (2 steps) to 3.2 min (4 steps) on 16 vCPUs (Intel Xeon), summing to 16 min."]}}